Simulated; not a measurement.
{"formula": "BaRhO3", "space_group": "P6_3/mmc", "property": "surface energy and work function", "of": {"face": "(1 0 -1 1)", "terminations": ["O (out of BaO3), with Ba at 0.37 Å beneath it as cut", "BaO2 (out of BaO3), with Ba at 0.37 Å beneath it as cut"]}, "method": {"name": "r²SCAN on a slab", "program": "dft", "known_error": "In our r²SCAN tests on four faces of Fe and Ni, work functions were 0.25 to 1.0 eV too low, and Fe's mean surface energy matched measurement; other magnets' are untested."}, "notes": ["The slab was started in the crystal's magnetic order, and no other was tried at the face.", "The surface stress is rough: in our test on one face of a metal, it went from 0.8 to 1.9 N/m with the mesh and the thickness.", "The moments are sizes, for each element's outermost atoms, however deep those lie. Each is within a sphere whose radius is about 0.4 of its atom's shortest bond, so a change in that bond at the face changes the value by that alone.", "The cut shares one plane's atoms unevenly between the two sides, and a face that ends in a whole plane can have very different values.", "The cut breaks 28.9 Ba–O (2.87 to 3.02 Å) and 4.8 Rh–O (1.99 Å) bonds per nm², for the two new faces together.", "The slab's two sides differ, so its energy and stress are their means, and any pair of numbers is in the order of the terminations.", "The slab is bare and stoichiometric. A learned potential (PET-OMat) chose its cut and starting positions, from which r²SCAN relaxed it, with its middle held. A reconstruction may have been missed, and no other thickness was tried.", "The remaining notes are on the crystal's structure and ground state.", "A real form can lie above another if it is made at high pressure or temperature. DFT can also misrank two forms, as r²SCAN puts rutile above anatase, and hcp Co above bcc.", "Without a U, r²SCAN can turn an insulating oxide or halide with moments into a metal.", "r²SCAN can give a metal moments that are too large, or that the real one lacks, and can choose the wrong order."], "caution": "The crystal's structure or ground state is in some doubt; see the notes after the results.", "values": {"mean_surface_energy_J_per_m2": 1.02, "work_function_eV": [4.16, 3.48], "mean_tensile_surface_stress_averaged_over_directions_N_per_m": 0.5, "outer_atoms_move_out_from_slab_middle_A": [{"O": -0.31}, {"O": {"least": -0.21, "greatest": -0.07}, "Ba": -0.33}], "moment_within_spheres_of_topmost_atoms_μB": [{"Rh": 0.47}, {"Rh": 0.49}], "their_moment_within_spheres_in_the_crystal_μB": [{"Rh": 0.53}, {"Rh": 0.53}]}, "structure": {"cell": {"a": 5.747, "c": 9.636}, "sites": [["Ba", "2a", 0, 0, 0], ["Ba", "2c", "1/3", "2/3", 0.25], ["Rh", "4f", "1/3", "2/3", 0.6138], ["O", "6g", 0.5, 0, 0], ["O", "6h", 0.8177, 0.6354, 0.25]], "relaxed_in": "r²SCAN", "starting_structure": "a measured one from the Crystallography Open Database", "slab": {"atoms": 60, "thickness_A": 13.3, "surface_cell": {"a": 5.75, "b": 11.22, "gamma": 75.2}}}, "ground_state": {"method": "r²SCAN", "program": "dft", "energy_above_hull_meV_per_atom": 15, "magnetic_order": "ferromagnetic"}, "notes_on_the_results": {"notes": ["Another cut of this face gives 1.11 J/m², as the mean of its two sides.", "The remaining notes are on the crystal's structure and ground state.", "The crystal lies 15 meV per atom above another structure of this formula, one from our own calculations in space group Pnma.", "The Rh ions lie on a symmetry axis and, by a rough count from the net moment, may have their d level partly filled. Uniform strains that split it led to no clearly lower state, but no run started from a Jahn–Teller distortion that alternates from ion to ion. So r²SCAN could have missed a gap that needs such a distortion, or an order of the orbitals or charges.", "The ground state leaves out spin–orbit coupling, which is strong on Rh, and can change or remove the moments, and with them the order and any gap."]}, "run_times": {"this_property": ["The learned potential PET-OMat, first guess at the structure, which DFT may not use (20 atoms): 10 s on 4 vCPUs (AMD EPYC).", "The learned potential PET-OMat, screening and relaxations of candidate slabs, 4 runs: from 75 s (at most 96 atoms, 1 face) to 5.4 min (at most 155 atoms, 6 faces) on 16 vCPUs, summing to 13 min.", "r²SCAN relaxation in a fixed cell, 5 runs (spin-polarised, cell with vacuum): from 97 s (40 atoms, 49 k-points, 7 steps) to 8.2 min (60 atoms, 28 k-points, 7 steps) on 16 vCPUs (AMD EPYC), summing to 23 min.", "r²SCAN single point, 8 runs (spin-polarised): from 26 s (20 atoms, 700 k-points) to 7.7 min (60 atoms, 50 k-points, cell with vacuum) on 16 vCPUs (AMD EPYC), summing to 29 min.", "Together these used 18 vCPU-hours.", "These runs were for 5 cuts of its faces together."]}}